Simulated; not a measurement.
{"formula": "La3Sb2Te", "space_group": "P-3m1", "property": "Bader charges", "method": {"name": "r²SCAN+rVV10, with Bader's analysis of the density", "program": "our DFT code", "known_error": "In our tests on over 100 crystals, our DFT code's and VASP's mean charges of an element differed by 0.01 e in the median, and by about 0.3 e at most, in perchlorates, where our DFT code's match a calculation with all the electrons."}, "notes": ["A Bader charge is not an oxidation state: in a salt it's usually smaller, and in an alloy it also counts how the atoms share the space.", "Our own script averages the atoms' charges, and gives any maximum of the density on a bond between two like atoms of a non-metal or metalloid to those atoms.", "Electrons between the atoms, as in an electride, count as an atom's unless the density has a maximum there.", "The values leave out spin–orbit coupling."], "caution": "The crystal's structure or ground state is in some doubt; see the notes after the results.", "values": {"mean_charges_e": {"La": 1.57, "Sb": -1.67, "Te": -1.38}, "mean_basin_volumes_Å3": {"La": 24.6, "Sb": 44.5, "Te": 44.3}}, "structure": {"cell": {"a": 4.602, "c": 11.283}, "sites": [["La", "1a", 0, 0, 0], ["La", "2d", "1/3", "2/3", 0.3262], ["Sb", "2d", "1/3", "2/3", 0.8325], ["Te", "1b", 0, 0, 0.5]], "relaxed_in": "r²SCAN+rVV10", "starting_structure": "a calculated one from the Open Quantum Materials Database"}, "ground_state": {"method": "r²SCAN+rVV10", "program": "our DFT code", "energy_above_hull_meV_per_atom": 7, "magnetic_order": "none"}, "notes_on_the_results": {"notes": ["The remaining notes are on the crystal's structure and ground state.", "The crystal lies 7 meV per atom above another structure of this formula, one from Alexandria in space group Immm."]}, "run_times": {"this_property": ["Our DFT code, r²SCAN+rVV10 single point with Bader charges (6 atoms, 605 k-points): 22 s on 4 vCPUs (AMD EPYC)."]}}